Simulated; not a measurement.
{"formula": "Tl2Ca3O6", "space_group": "Pbam", "property": "band gap", "method": {"name": "HSE06, without phonons or spin–orbit coupling, but for the values that name the coupling", "program": "dft", "known_error": "In our tests on 150 semiconductors to which it gave 1 to 4 eV, HSE06 missed the measured gap by 0.3 eV on average, and was up to about 1 eV too narrow in ionic ones."}, "notes": ["The change that spin–orbit coupling makes to the gap is from HSE06 made self-consistent with it."], "structure": {"cell": {"a": 11.266, "b": 16.521, "c": 3.337}, "sites": [["Tl", "4g", 0.0851, 0.1481, 0], ["Tl", "4g", 0.1348, 0.5454, 0], ["Ca", "4h", 0.1036, 0.3539, 0.5], ["Ca", "4h", 0.1339, 0.9595, 0.5], ["Ca", "4h", 0.1717, 0.7256, 0.5], ["O", "2a", 0, 0, 0], ["O", "2d", 0, 0.5, 0.5], ["O", "4g", 0.0535, 0.6599, 0], ["O", "4g", 0.191, 0.2613, 0], ["O", "4g", 0.2188, 0.4321, 0], ["O", "4h", 0.0421, 0.8333, 0.5], ["O", "4h", 0.2156, 0.0956, 0.5]], "relaxed_in": "r²SCAN", "starting_structure": "a measured one from the Crystallography Open Database"}, "values": {"band_gap_eV": 1.8, "gap_type": "direct", "valence_top_at": "Γ", "conduction_bottom_at": "Γ", "least_direct_gap_eV": 1.8, "band_gap_with_spin_orbit_eV": 1.79, "least_direct_gap_with_spin_orbit_eV": 1.79}, "ground_state": {"method": "r²SCAN", "program": "dft", "energy_above_hull_meV_per_atom": 0, "band_gap_eV": 1.09, "band_gap_with_spin_orbit_eV": 1.09, "magnetic_order": "none"}, "run_times": {"this_property": ["HSE06 single point with band energies (44 atoms, 24 k-points, bands at 6 k-points): 59 s on 32 vCPUs (AMD EPYC).", "HSE06 single point (44 atoms, 10 k-points): 30 s on 16 vCPUs (AMD EPYC).", "HSE06+SOC single point (44 atoms, 10 k-points): 2.0 min on 32 vCPUs (AMD EPYC).", "Together these used 1.7 vCPU-hours."]}}